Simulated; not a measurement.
{"material": "GaN with La on 33.3% of the cation sites, as a (0001) film at +3% biaxial strain", "series": ["GaN with 16 X on cation sites, in a cell of 48 formula units, as a film at +3% strain: the element X changes", "GaN with n La on cation sites, in a cell of 48 formula units, as a film at +3% strain: the number n changes", "GaN with 16 La on cation sites, in a cell of 48 formula units, as a film: the strain changes"], "method": "Plane-wave PAW DFT in our DFT code, with static nuclei, in a neutral periodic cell of 48 formula units, Ga32La16N48. Structures were searched with the learned potential PET-MAD, which also proposed the steps, and relaxed on r²SCAN+rVV10's forces at the k-point (¼, ¼, ¼). Values in r²SCAN, PBEsol and LDA are each relaxed again in that functional, on its own lattice, and HSE06's are single points on the r²SCAN+rVV10 structures. Energies, gaps and charges are taken on four k-points that include Γ, after a search for lower electronic states, which also tries spin in the main method, and in the others if the gap is narrow. A gap is between the last filled and the first empty level there, a defect's included. The smooth cutoff is centred at 570 eV, or 510 eV in HSE06. The film is a bulk cell with no surfaces, whose plane is held at this strain from the same composition's stress-free wurtzite phase (positive is tensile). Its height is free. The cations are in one fixed quasi-random arrangement. Coordinations are Hoppe's effective ones, with their weighted bond lengths. The dopants' and vacancies' sites aren't searched again in the reversed state, so it can differ in energy.", "known_errors": ["The checks against measurements give mean differences, for r²SCAN+rVV10 unless another method is named. Our marks were set beforehand. A value's is in brackets, and changes between compositions or stresses have to be within 50% of their size, with 80% going the right way.", "The polarisation, against the remanent one of AlScN, AlBN, AlYN, AlGdN, GaScN and ZnMgO films: 7% off on 15 values (mark 10%); the changes are 37% off; 6 of 6 go the right way. This met our marks.", "The steepest slope of a uniform reversal's energy against its polarisation, in stress-free cells, against alloy films' coercive fields: 4.0 times as large on 9 values (mark 50%). This missed our marks. In clamped AlScN it's 6 times. Films switch by nuclei and moving walls.", "That slope's relative changes, against those of coercive fields: the changes are 39% off; 12 of 14 go the right way. This met our marks.", "Barriers have no measured values. Other dopants weren't checked, nor the effects of vacancies.", "VASP's r²SCAN+rVV10 differs by 1% on 6 barriers (of 228 meV per formula unit on average).", "In undoped crystals, on 24 barriers (of 409 meV per formula unit on average), the differences from the RPA are 3% for r²SCAN+rVV10, 4% for r²SCAN, 8% for PBEsol, 4% for LDA and 2% for HSE06.", "The free path is searched twice, the second time harder, and the lower sound one is kept. ", "Our DFT code warns that the Berry phases' mesh is coarse, but 2×2×4 k-points changed 7 polarisations by 0.2% at most.", "Another quasi-random arrangement of the dopants changed 12 uniform barriers by 4% on average, and 19 meV per formula unit at most."], "starting_state": {"r²SCAN+rVV10": {"a_A": 3.534, "c_A": 5.36, "c_over_a": 1.517, "mean_u": 0.3939, "least_and_most_buckling_of_a_column_A": [0.16, 0.78], "volume_per_cation_site_A3": 28.99, "by_element": {"Ga": {"coordination": 3.9, "bond_A": 1.997, "bader_charge_e": 1.57}, "La": {"coordination": 4.1, "bond_A": 2.402, "bader_charge_e": 1.84}, "N": {"coordination": 3.2, "bond_A": 2.038, "bader_charge_e": -1.66}}, "mean_stress_in_the_plane_GPa": 5.0}, "gap_eV": {"r²SCAN+rVV10": 1.47, "HSE06": 2.24}}, "uniform_reversal": {"by the layered hexagonal structure": {"motion": "Each buckled layer flattens, and buckles the other way.", "no_band_to_a_reversed_state": "In r²SCAN+rVV10 the reversed state had 1 of its 24 columns turn back. It ended with a mean buckling of 0.55 Å the reversed way, 0 columns flat, and its atoms 0.32 Å rms sideways from their sites."}}, "run_times": ["one route's r²SCAN+rVV10 relaxations and elastic bands in our DFT code, with starts and steps from PET-MAD (96 atoms): 549 s on 8 vCPUs (AMD EPYC).", "r²SCAN+rVV10 single points in our DFT code, with a search for lower electronic states and Bader charges (96 atoms): 277 s on 8 vCPUs (AMD EPYC).", "the phases, bands and saddle relaxed again in r²SCAN, in our DFT code, with steps from PET-MAD (96 atoms): 562 s on 8 vCPUs (Intel Xeon).", "r²SCAN single points in our DFT code, with a search for lower electronic states (96 atoms): 120 s on 8 vCPUs (Intel Xeon).", "the phases, bands and saddle relaxed again in PBEsol, in our DFT code, with steps from PET-MAD (96 atoms): 505 s on 8 vCPUs (Intel Xeon).", "PBEsol single points in our DFT code, with a search for lower electronic states (96 atoms): 83 s on 8 vCPUs (Intel Xeon).", "the phases, bands and saddle relaxed again in LDA, in our DFT code, with steps from PET-MAD (96 atoms): 505 s on 8 vCPUs (Intel Xeon).", "LDA single points in our DFT code, with a search for lower electronic states (96 atoms): 49 s on 8 vCPUs (AMD EPYC).", "HSE06 single points in our DFT code, with a search for lower electronic states (96 atoms): 51 s on one H100."]}